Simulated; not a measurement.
{"formula": "Y5GaAl2", "space_group": "I4/mcm", "property": "magnetic ground state among collinear orders", "method": {"name": "r²SCAN", "program": "dft", "known_error": "On metals with no moment on V to Ni or in an f shell in our tests, it told rightly whether a magnet has a net moment or is an antiferromagnet in 4 of 7, gave moments to 7 of 18 that have no magnetic order, and made weak magnets' moments several times too large. Its competing phases and elements may have used any of our builds. Put on one zero, their energies agreed within 0.13 meV per atom in nine of ten, but about one magnetic run in fifty ended in another state."}, "notes": ["The moments are spins alone, and a site's is that within a sphere whose radius is about 0.4 of its atom's shortest bond.", "A label such as Y2 counts that element's sites, in the structure's order.", "The polarisation is averaged over about 0.1 eV."], "caution": "Some of these results are doubtful; see the notes after them.", "structure": {"cell": {"a": 7.767, "c": 14.192}, "sites": [["Y", "4c", 0, 0, 0], ["Y", "16l", 0.1699, 0.6699, 0.1485], ["Ga", "4a", 0, 0, 0.25], ["Al", "8h", 0.3794, 0.8794, 0]], "relaxed_in": "r²SCAN", "starting_structure": "a calculated one from the Alexandria database"}, "values": {"magnetic_order": "ferromagnetic", "kind_of_order_is_decided_in_this_method": false, "net_moment_μB_per_formula_unit": 1.11, "magnetisation_T": 0.06, "site_moments_μB": {"Y2": 0.09, "Ga": 0.04}, "spin_polarisation_at_fermi_level_percent": 7, "list_of_orders": [{"order": "parallel spins", "energy_meV_per_magnetic_atom": 0}, {"order": "no moments", "energy_meV_per_magnetic_atom": 5.2}]}, "ground_state": {"method": "r²SCAN", "program": "dft", "energy_above_hull_meV_per_atom": 26}, "notes_on_the_results": {"notes": ["By their coarse meshes of k-points, the list's energies can be several meV off.", "The magnetic order is undecided, since a rougher run with opposed spins, which are slight within the atomic spheres, ended near or below parallel spins and wasn't followed up. The values are for the lowest of the other states. DFT often gives a metal weak moments that the real one lacks, so this one's may not be real.", "No state is clearly lower than this one, of those found from seven collinear starts. The list's distances and energies, per magnetic atom, are from rougher runs with fewer k-points, on the structure relaxed from parallel spins. With the full k-points, and relaxed only where that promised a gain, the best other state lies 6.0 meV per magnetic atom higher. One rougher run, whose opposed spins are slight within the atomic spheres, ended 2.1 meV per magnetic atom above parallel spins, and isn't counted among the other states. So parallel spins may lead by less or not at all. The atoms that count as magnetic here are 4/5 of the Y."]}}